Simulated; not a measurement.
{"series": "Permittivity and gap: perovskite SrZrO₃ with 1 In for Zr in 8 formula units, made neutral, in the lowest arrangement found, stress-free", "what_changes": "what makes it neutral", "about": "These values are gathered from the members' own records, and the series may have further members that aren't given here. A pair of members is compared in the methods that have both. The methods disagree on it if two put it in opposite orders, each by more than any stated margin, and it's otherwise too close to tell if one is within that margin. Signs are counted likewise. A percentage is null where the mean size is within the margin. Agreement between methods doesn't show that they're right.", "quantities": [{"quantity": "1000 over the mean static permittivity", "methods_and_checks": ["DFT in VASP at 0 K, in small ordered cells, from structures that the learned potential PET-MAD proposed. Each functional has its own relaxations. A ferroelectric cell's permittivity is that of one frozen domain. So a dopant or strain that makes it more polar can lower it here, and yet raise it at room temperature, by bringing the Curie point nearer. No such permittivity has a check against measurements. Of the checks against measurements that bear on such cells, r²SCAN+rVV10 passed 2 and missed 1, as the members' records say. It missed the check of changes with doping and alloying. A doped cell is one arrangement in one shape of cell, either of which can decide the sign of a change."], "members": [{"member": "1 F for O", "note": "By formal charges, its ions' shifts give a polarisation in µC/cm² of 1.5 in r²SCAN+rVV10, 1.5 in PBEsol and 1.5 in the LDA. Its own record lists a doubt.", "r²SCAN+rVV10": 34.0, "PBEsol": 31.6, "LDA": 35.5}, {"member": "1 Nb for Zr", "note": "As the cell repeats, its added Nb and In atoms form endless rows of sites under 4 Å apart.", "r²SCAN+rVV10": 25.2, "PBEsol": 23.2, "LDA": 28.0}, {"member": "1 Ta for Zr", "note": "As the cell repeats, its added Ta and In atoms form endless rows of sites under 4 Å apart.", "r²SCAN+rVV10": 28.9, "PBEsol": 26.6, "LDA": 30.3}, {"member": "1 interstitial H", "note": "By formal charges, its ions' shifts give a polarisation in µC/cm² of 2 in r²SCAN+rVV10, 2.1 in PBEsol and 2.2 in the LDA. Its own record lists a doubt.", "r²SCAN+rVV10": 32.9, "PBEsol": 30.1, "LDA": 34.0}], "agreement": {"margin": 0.5, "all methods": {"on_each_member's_sign": {"agree": 4, "disagree": 0}, "on_each_pair's_order": {"agree": 6, "disagree": 0}}, "PBEsol against r²SCAN+rVV10": {"on_each_member's_sign": {"agree": 4, "disagree": 0}, "on_each_pair's_order": {"agree": 6, "disagree": 0}, "mean_difference": -2.37, "mean_absolute_difference_as_percent_of_the_mean_size": 7.9, "mean_absolute_difference_in_changes_between_members_as_percent_of_their_mean_size": 8.2}, "LDA against r²SCAN+rVV10": {"on_each_member's_sign": {"agree": 4, "disagree": 0}, "on_each_pair's_order": {"agree": 6, "disagree": 0}, "mean_difference": 1.7, "mean_absolute_difference_as_percent_of_the_mean_size": 5.6, "mean_absolute_difference_in_changes_between_members_as_percent_of_their_mean_size": 17.1}}}, {"quantity": "the permittivity between fields of ±1 MV/cm along the most polarisable axis", "methods_and_checks": ["DFT in VASP at 0 K, in small ordered cells, from structures that the learned potential PET-MAD proposed. Each functional has its own relaxations. For such cells it has no check against measurements. A doped cell is one arrangement in one shape of cell, either of which can decide the sign of a change."], "members": [{"member": "1 F for O", "note": "Its own record lists a doubt.", "r²SCAN+rVV10": 32.5, "PBEsol": 35.8, "LDA": 31.9}, {"member": "1 Nb for Zr", "note": "As the cell repeats, its added Nb and In atoms form endless rows of sites under 4 Å apart.", "r²SCAN+rVV10": 43.4, "PBEsol": 48.4, "LDA": 39.5}, {"member": "1 Ta for Zr", "note": "As the cell repeats, its added Ta and In atoms form endless rows of sites under 4 Å apart.", "r²SCAN+rVV10": 36.8, "PBEsol": 41.1, "LDA": 35.8}, {"member": "1 interstitial H", "note": "Its own record lists a doubt.", "r²SCAN+rVV10": 35.3, "PBEsol": 39.9, "LDA": 34.9}], "agreement": {"margin": 1.2, "all methods": {"on_each_member's_sign": {"agree": 4, "disagree": 0}, "on_each_pair's_order": {"agree": 5, "disagree": 0, "too_close_to_tell": 1}}, "PBEsol against r²SCAN+rVV10": {"on_each_member's_sign": {"agree": 4, "disagree": 0}, "on_each_pair's_order": {"agree": 5, "disagree": 0, "too_close_to_tell": 1}, "mean_difference": 4.3, "mean_absolute_difference_as_percent_of_the_mean_size": 11.6, "mean_absolute_difference_in_changes_between_members_as_percent_of_their_mean_size": 15.8}, "LDA against r²SCAN+rVV10": {"on_each_member's_sign": {"agree": 4, "disagree": 0}, "on_each_pair's_order": {"agree": 5, "disagree": 0, "too_close_to_tell": 1}, "mean_difference": -1.47, "mean_absolute_difference_as_percent_of_the_mean_size": 4.0, "mean_absolute_difference_in_changes_between_members_as_percent_of_their_mean_size": 31.9}}}, {"quantity": "the gap, in eV", "methods_and_checks": ["DFT in VASP at 0 K, in small ordered cells, from structures that the learned potential PET-MAD proposed. Each functional has its own relaxations, but for the hybrids and any G₀W₀, which are on the r²SCAN+rVV10 structures. Of the checks against measurements that bear on such cells, HSE06 passed 1 and missed none, as the members' records say. A doped cell is one arrangement in one shape of cell, either of which can decide the sign of a change."], "members": [{"member": "1 F for O", "note": "Its own record lists a doubt.", "r²SCAN+rVV10": 4.08, "PBEsol": 3.56, "LDA": 3.55, "HSE06": 5.12, "dielectric-dependent hybrid": 5.62}, {"member": "1 Nb for Zr", "note": "As the cell repeats, its added Nb and In atoms form endless rows of sites under 4 Å apart.", "r²SCAN+rVV10": 3.23, "PBEsol": 2.82, "LDA": 2.79, "HSE06": 4.27, "dielectric-dependent hybrid": 4.68}, {"member": "1 Ta for Zr", "note": "As the cell repeats, its added Ta and In atoms form endless rows of sites under 4 Å apart.", "r²SCAN+rVV10": 3.62, "PBEsol": 3.14, "LDA": 3.09, "HSE06": 4.65, "dielectric-dependent hybrid": 5.09}, {"member": "1 interstitial H", "note": "Its own record lists a doubt.", "r²SCAN+rVV10": 4.07, "PBEsol": 3.56, "LDA": 3.57, "HSE06": 5.11, "dielectric-dependent hybrid": 5.58}], "agreement": {"margin": 0.02, "all methods": {"on_each_member's_sign": {"agree": 4, "disagree": 0}, "on_each_pair's_order": {"agree": 5, "disagree": 0, "too_close_to_tell": 1}}, "PBEsol against r²SCAN+rVV10": {"on_each_member's_sign": {"agree": 4, "disagree": 0}, "on_each_pair's_order": {"agree": 5, "disagree": 0, "too_close_to_tell": 1}, "mean_difference": -0.48, "mean_absolute_difference_as_percent_of_the_mean_size": 12.8, "mean_absolute_difference_in_changes_between_members_as_percent_of_their_mean_size": 12.0}, "LDA against r²SCAN+rVV10": {"on_each_member's_sign": {"agree": 4, "disagree": 0}, "on_each_pair's_order": {"agree": 5, "disagree": 0, "too_close_to_tell": 1}, "mean_difference": -0.5, "mean_absolute_difference_as_percent_of_the_mean_size": 13.3, "mean_absolute_difference_in_changes_between_members_as_percent_of_their_mean_size": 10.0}, "HSE06 against r²SCAN+rVV10": {"on_each_member's_sign": {"agree": 4, "disagree": 0}, "on_each_pair's_order": {"agree": 5, "disagree": 0, "too_close_to_tell": 1}, "mean_difference": 1.04, "mean_absolute_difference_as_percent_of_the_mean_size": 27.7, "mean_absolute_difference_in_changes_between_members_as_percent_of_their_mean_size": 1.0}, "dielectric-dependent hybrid against r²SCAN+rVV10": {"on_each_member's_sign": {"agree": 4, "disagree": 0}, "on_each_pair's_order": {"agree": 5, "disagree": 0, "too_close_to_tell": 1}, "mean_difference": 1.49, "mean_absolute_difference_as_percent_of_the_mean_size": 39.8, "mean_absolute_difference_in_changes_between_members_as_percent_of_their_mean_size": 10.3}}}]}